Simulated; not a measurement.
{"formula": "C6H26As2Mn3N8S6", "space_group": "P-1", "property": "band gap and magnetic moments under pressure", "method": {"name": "r²SCAN+rVV10, from cells of slightly less and more volume with the shape and atoms relaxed, at 0 K", "program": "dft", "known_error": "In our tests of r²SCAN on nine mostly stiff crystals without moments, the gap's dE/d ln V was on average 1.0 eV from the measured one and its dE/dP 7 meV per GPa, though a soft crystal's error per GPa can be many times that, and those tests say nothing of a magnet's slopes."}, "notes": ["The remaining notes are on the crystal's structure and ground state.", "Without a U, the gap in r²SCAN+rVV10 of a compound with moments on an open d shell can be several times too narrow.", "r²SCAN+rVV10 can choose the wrong magnetic order, or give one to a crystal that really has none."], "caution": "The crystal's structure or ground state is in some doubt; see the notes after the results.", "values": {"gap_slope_with_pressure_meV_per_GPa": -123, "gap_slope_with_log_volume_eV": 2.58, "least_direct_gap_slope_with_log_volume_eV": 2.72, "log_moment_slope_with_log_volume": 0.03, "hydrostatic_bulk_modulus_GPa": 21.0}, "structure": {"cell": {"a": 7.681, "b": 7.938, "c": 9.897, "alpha": 74.47, "beta": 70.98, "gamma": 74.62}, "sites": [["Mn", "1a", 0, 0, 0], ["Mn", "1c", 0, 0.5, 0], ["Mn", "1f", 0.5, 0, 0.5], ["C", "2i", 0.0941, 0.97, 0.5179], ["C", "2i", 0.1613, 0.2741, 0.4409], ["C", "2i", 0.3242, 0.3715, 0.3749], ["As", "2i", 0.3777, 0.2, 0.8599], ["N", "2i", 0.1436, 0.7492, 0.1206], ["N", "2i", 0.2236, 0.6155, 0.0326], ["N", "2i", 0.2304, 0.0846, 0.4318], ["N", "2i", 0.4686, 0.2941, 0.4538], ["H", "2i", 0.0418, 0.6997, 0.2073], ["H", "2i", 0.0739, 0.9645, 0.6337], ["H", "2i", 0.0519, 0.3384, 0.3846], ["H", "2i", 0.1028, 0.2817, 0.5564], ["H", "2i", 0.1588, 0.8353, 0.4978], ["H", "2i", 0.2429, 0.7774, 0.1547], ["H", "2i", 0.2631, 0.0777, 0.3242], ["H", "2i", 0.2936, 0.678, 0.9326], ["H", "2i", 0.2723, 0.5142, 0.3756], ["H", "2i", 0.3172, 0.5155, 0.0752], ["H", "2i", 0.3891, 0.3551, 0.2617], ["H", "2i", 0.4144, 0.6533, 0.6057], ["H", "2i", 0.4195, 0.3398, 0.5496], ["S", "2i", 0.1723, 0.1783, 0.0844], ["S", "2i", 0.2171, 0.4554, 0.7532], ["S", "2i", 0.3072, 0.9897, 0.7831]], "relaxed_in": "r²SCAN+rVV10", "starting_structure": "a measured one from the Crystallography Open Database"}, "ground_state": {"method": "r²SCAN+rVV10", "program": "dft", "energy_above_hull_meV_per_atom": 116, "band_gap_eV": 1.7, "magnetic_order": "ferrimagnetic", "kind_of_order_is_decided_in_this_method": false}, "notes_on_the_results": {"notes": ["With 2% less and more volume (steps of 0.02 in ln V), and the shape and atoms relaxed, in the same magnetic order, the pressure changes by +0.45 and −0.39 GPa, which is a bulk modulus of 21.0 GPa. Each 1% of volume changes a by 0.36%, b by 0.37% and c by 0.28%, and the angles too.", "The r²SCAN+rVV10 gap changes by −52 meV when squeezed and by +51 meV when stretched, so dE/d ln V is 2.58 eV and dE/dP is −123.2 meV per GPa.", "The least direct gap changes by −56 meV when squeezed and by +53 meV when stretched, so its dE/d ln V is 2.72 eV and its dE/dP is −129.7 meV per GPa.", "The integral of the spin density's size, which is 0.29 μB per atom, changes by −0.07% when squeezed and by +0.06% when stretched, so d ln m/d ln V is 0.03. The net moment doesn't change.", "The remaining notes are on the crystal's structure and ground state.", "The magnetic order is undecided, since the lowest states are too close to rank with confidence.", "The gap depends on the order: in r²SCAN+rVV10 and on the same k-points, another state, with opposed spins and no net moment, has a gap that is 0.11 eV wider."]}, "run_times": {"this_property": ["r²SCAN+rVV10 relaxation in a fixed cell, 11 runs (51 atoms, 80 k-points, spin-polarised): from 50 s (3 steps) to 4.2 min (7 steps) on 16 vCPUs, summing to 25 min.", "r²SCAN+rVV10 single point with band energies, 3 runs (51 atoms, 80 k-points, bands at 81 k-points, spin-polarised): 62 to 66 s each on 16 vCPUs (AMD EPYC), summing to 3.2 min.", "Together these used 7.6 vCPU-hours."]}}